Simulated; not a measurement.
{"formula": "LiCe2Ir4Si3", "space_group": "P-4m2", "property": "Mössbauer parameters", "of": {"nucleus": "193Ir"}, "method": {"name": "r²SCAN", "program": "dft", "known_error": "These runs use the DFT code's usual PAW data, as the ground state did."}, "notes": ["The hyperfine field rests on the calculated magnetic order, leaves out its orbital and dipolar parts, which can be as large, and isn't given as a value. It has hardly been tested at this nucleus, and may be several times off.", "Spin–orbit coupling is left out, which can move the gradients at and beside Ce and Ir. In our tests it moved some heavy elements' by next to nothing, and Bi's in Bi₂Se₃ by over half.", "The gradients are those of the magnetic state, whose order, uneven filling of the orbitals or slight distortion can give a site a gradient or an asymmetry that the structure's symmetry forbids.", "The remaining notes are on the crystal's structure and ground state.", "r²SCAN leaves the 4f electron of trivalent Ce at the Fermi level, which can make an insulator a metal. A partly filled 4f shell has several states in r²SCAN, and a calculation can end in one that is up to 0.1 eV per atom above the lowest.", "r²SCAN can give a metal moments that are too large, or that the real one lacks, and can choose the wrong order."], "caution": "The crystal's structure or ground state is in some doubt; see the notes after the results.", "values": {"sites": {"Ir1": {"isomer_shift_mm_per_s": 0.11, "quadrupole_splitting_mm_per_s": 1.57, "Vzz_1e21_V_per_m2": 10.2, "asymmetry": 0, "Vzz_axis": "along c", "contact_hyperfine_field_T": null}, "Ir2": {"isomer_shift_mm_per_s": 0.12, "quadrupole_splitting_mm_per_s": 1.26, "Vzz_1e21_V_per_m2": 8.2, "asymmetry": 0, "Vzz_axis": "along c", "contact_hyperfine_field_T": null}, "Ir3": {"isomer_shift_mm_per_s": 1.67, "quadrupole_splitting_mm_per_s": 6.81, "Vzz_1e21_V_per_m2": 44.2, "asymmetry": 0.01, "Vzz_axis": "at right angles to c", "contact_hyperfine_field_T": null}}, "mean_isomer_shift_mm_per_s": 0.89}, "structure": {"cell": {"a": 4.096, "c": 10.122}, "sites": [["Li", "1a", 0, 0, 0], ["Ce", "2g", 0, 0.5, 0.2426], ["Ir", "1c", 0.5, 0.5, 0.5], ["Ir", "1d", 0, 0, 0.5], ["Ir", "2g", 0, 0.5, 0.8615], ["Si", "1b", 0.5, 0.5, 0], ["Si", "2g", 0, 0.5, 0.6256]], "relaxed_in": "r²SCAN", "starting_structure": "a calculated one from the Alexandria database"}, "ground_state": {"method": "r²SCAN", "program": "dft", "energy_above_hull_meV_per_atom": 0, "magnetic_order": "ferromagnetic", "kind_of_order_is_decided_in_this_method": false}, "notes_on_the_results": {"notes": ["The parameters are for atoms at rest. Velocities are for the γ ray of 73 keV. The splitting has the sign of eQVzz, for the ground level's tabulated quadrupole moment Q of +751 mb (Stone, IAEA, INDC(NDS)-0833, 2021). A site's number counts its element's sites in the structure's order.", "At Ir1 the calculation gives a contact hyperfine field of −5.0 T, counted as positive along the crystal's net spin moment.", "At Ir2 the calculation gives a contact hyperfine field of −4.4 T, counted as positive along the crystal's net spin moment.", "At Ir3 the calculation gives a contact hyperfine field of −14.6 T, counted as positive along the crystal's net spin moment.", "By Löwdin's projections in the DFT code, Ir1's d orbitals hold 8.06 electrons, and dxy + dx²−y² − (dxz + dyz)/2 − dz² is −0.17, with z along the axis of Vzz; Ir2's d orbitals hold 8.06 electrons, and dxy + dx²−y² − (dxz + dyz)/2 − dz² is −0.17, with z along the axis of Vzz; Ir3's d orbitals hold 8.21 electrons, and dxy + dx²−y² − (dxz + dyz)/2 − dz² is −0.18, with z along the axis of Vzz. These counts move charge from anions to cations, so they compare only between sites with like neighbours, and to about 0.03 electron. A positive imbalance makes Vzz more positive, but uneven p orbitals, which aren't counted, often outweigh it.", "The isomer shift is against Ir metal, from the density at the nucleus by a straight line that is fitted to the measured shifts of 7 sites. So few sites make the known error itself unsure, and five of them are complex ions, which we calculated in salts of our own choice.", "The remaining notes are on the crystal's structure and ground state.", "The magnetic order is undecided, since the lowest states are too close to rank with confidence."]}, "run_times": {"this_property": ["r²SCAN single point with electric field gradients (10 atoms, 2,312 k-points, spin-polarised): 1.8 min on 16 vCPUs (Intel Xeon).", "r²SCAN single point with electric field gradients on a coarser k-mesh as a check (10 atoms, 1,152 k-points, spin-polarised): 3.3 min on 4 vCPUs (Intel Xeon).", "r²SCAN single point (10 atoms, 576 k-points, spin-polarised): 2.4 min on 16 vCPUs (Intel Xeon).", "Together these used 80 vCPU-minutes."]}}